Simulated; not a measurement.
{"formula": "AgScCr2O7", "space_group": "C2", "property": "electric field gradients and quadrupole couplings", "method": {"name": "r²SCAN+U (U = 1 eV on Cr)", "program": "dft", "known_error": "In our tests on 74 crystals, none a known magnet or with a U, 83 quadrupole couplings lay typically 10% from the measured ones, but small ones can be far off, and in four salts with nearly degenerate d orbitals Fe's Mössbauer splittings were mostly 1.6 to 3 times too large."}, "notes": ["The gradients are for atoms at rest. Vzz is the tensor's principal value of largest size. A coupling is the size of eQVzz/h, for the isotope's tabulated quadrupole moment Q (Stone, IAEA, INDC(NDS)-0833, 2021). A site's number counts its element's sites in the structure's order.", "The gradients are those of the magnetic state, whose order, uneven filling of the orbitals or slight distortion can give a site a gradient or an asymmetry that the structure's symmetry forbids. Where it makes a site's atoms differ, the largest is given. An NQR line leaves out the hyperfine field of that order, which would split it.", "The remaining notes are on the crystal's structure and ground state.", "r²SCAN+U can choose the wrong magnetic order, or give one to a crystal that really has none."], "caution": "Some of these results are doubtful; see the notes after them.", "structure": {"cell": {"a": 7.08, "b": 8.684, "c": 4.919, "beta": 102.07}, "sites": [["Ag", "2a", 0, 0, 0], ["Sc", "2a", 0, 0.6125, 0], ["Cr", "4c", 0.212, 0.2785, 0.4159], ["O", "2b", 0, 0.2071, 0.5], ["O", "4c", 0.1219, 0.7871, 0.2852], ["O", "4c", 0.1645, 0.444, 0.2475], ["O", "4c", 0.2307, 0.6395, 0.8001]], "relaxed_in": "r²SCAN+U (U = 1 eV on Cr)", "starting_structure": "a calculated one from the Open Quantum Materials Database"}, "values": {"sites": {"Ag": {"Vzz_1e21_V_per_m2": 8.11, "asymmetry": 0.76}, "Sc": {"Vzz_1e21_V_per_m2": -1.41, "asymmetry": 0.18, "Vzz_axis": "at 19° to its shortest bond (to O)", "isotope": "45Sc", "quadrupole_coupling_size_MHz": 7.5, "highest_NQR_line_MHz": 1.6}, "Cr": {"Vzz_1e21_V_per_m2": -5.78, "asymmetry": 0.32, "isotope": "53Cr", "quadrupole_coupling_size_MHz": 21.0, "highest_NQR_line_MHz": 10.7}, "O1": {"Vzz_1e21_V_per_m2": 5.24, "asymmetry": 0.11, "isotope": "17O", "quadrupole_coupling_size_MHz": 3.24, "highest_NQR_line_MHz": 0.971}, "O2": {"Vzz_1e21_V_per_m2": 4.2, "asymmetry": 0.75, "isotope": "17O", "quadrupole_coupling_size_MHz": 2.6, "highest_NQR_line_MHz": 0.717}, "O3": {"Vzz_1e21_V_per_m2": -4.49, "asymmetry": 0.34, "isotope": "17O", "quadrupole_coupling_size_MHz": 2.78, "highest_NQR_line_MHz": 0.816}, "O4": {"Vzz_1e21_V_per_m2": 4.23, "asymmetry": 0.83, "isotope": "17O", "quadrupole_coupling_size_MHz": 2.62, "highest_NQR_line_MHz": 0.712}}}, "ground_state": {"method": "r²SCAN+U", "program": "dft", "energy_above_hull_meV_per_atom": 79, "magnetic_order": "ferromagnetic"}, "notes_on_the_results": {"notes": ["At Ag, Cr, O1, O2, O3 and O4, a coarser mesh of k-points may change the gradient by up to a quarter, or by 0.04 × 10²¹ V/m² where it is small.", "Where the asymmetry is near 1, Vzz's sign and axis say little.", "The remaining notes are on the crystal's structure and ground state.", "The electrons with a U may settle in several states, and this is the lowest that a search found in this cell.", "The crystal comes out as a metal with its U, which suits insulators: a U favours moments, and an order of charges or orbitals that would open a gap can be missed."]}, "run_times": {"this_property": ["r²SCAN+U single point with electric field gradients, 2 runs (11 atoms, spin-polarised): 49 s (640 k-points) and 1.7 min (1,408 k-points) on 16 vCPUs (AMD EPYC)."]}}